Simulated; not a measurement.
{"formula": "NiPd2Pt5", "space_group": "I4/mmm", "property": "band gap", "method": {"name": "HSE06, without phonons or spin–orbit coupling", "program": "dft", "known_error": "In our tests HSE06 closed several narrow gaps, of up to 0.3 eV, and an optical one of 0.75 eV. A zero can also be false where the real crystal has a lower symmetry."}, "notes": ["The remaining notes are on the crystal's structure and ground state.", "r²SCAN can give a metal moments that are too large, or that the real one lacks, and can choose the wrong order."], "caution": "The crystal's structure or ground state is in some doubt; see the notes after the results.", "values": {"band_gap_eV": 0.0}, "structure": {"cell": {"a": 3.889, "c": 15.585}, "sites": [["Ni", "2a", 0, 0, 0], ["Pd", "4e", 0, 0, 0.2524], ["Pt", "2b", 0, 0, 0.5], ["Pt", "8g", 0, 0.5, 0.1207]], "relaxed_in": "r²SCAN", "starting_structure": "a calculated one from the Alexandria database"}, "ground_state": {"method": "r²SCAN", "program": "dft", "energy_above_hull_meV_per_atom": 0, "band_gap_eV": 0.0, "band_gap_with_spin_orbit_eV": 0.0, "magnetic_order": "ferromagnetic", "kind_of_order_is_decided_in_this_method": false}, "notes_on_the_results": {"notes": ["Neither spin has a gap at the Fermi level in HSE06.", "The remaining notes are on the crystal's structure and ground state.", "A distortion to a lower symmetry strains the crystal by up to 0.3% and shifts atoms by up to 0.02 Å, which is averaged out in the structure that is given."]}, "run_times": {"this_property": ["HSE06 single point with band energies (8 atoms, 144 k-points, bands at 12 k-points, spin-polarised): 69 s on 16 vCPUs (AMD EPYC).", "HSE06 single point (8 atoms, 144 k-points, spin-polarised): 47 s on 16 vCPUs (AMD EPYC).", "Together these used 31 vCPU-minutes."]}}